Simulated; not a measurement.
{"formula": "MgPtZn", "space_group": "P-62m", "property": "electric field gradients and quadrupole couplings", "method": {"name": "r²SCAN", "program": "dft", "known_error": "These runs use's own PAW data, which differ from the ground state's."}, "notes": ["The gradients are for atoms at rest. Vzz is the tensor's principal value of largest size. A coupling is the size of eQVzz/h, for the isotope's tabulated quadrupole moment Q (Stone, IAEA, INDC(NDS)-0833, 2021). A site's number counts its element's sites in the structure's order.", "Spin–orbit coupling is left out, which can move the gradients at and beside Pt. In our tests it moved some heavy elements' by next to nothing, and Bi's in Bi₂Se₃ by over half."], "caution": "Some of these results are doubtful; see the notes after them.", "structure": {"cell": {"a": 6.64, "c": 3.911}, "sites": [["Mg", "3f", 0.417, 0, 0], ["Pt", "1a", 0, 0, 0], ["Pt", "2d", "1/3", "2/3", 0.5], ["Zn", "3g", 0.7499, 0, 0.5]], "relaxed_in": "r²SCAN", "starting_structure": "a calculated one from the Alexandria database"}, "values": {"sites": {"Mg": {"Vzz_1e21_V_per_m2": 0.83, "asymmetry": 0.08, "isotope": "25Mg", "quadrupole_coupling_size_MHz": 4.01, "highest_NQR_line_MHz": 1.2}, "Pt1": {"Vzz_1e21_V_per_m2": -9.37, "asymmetry": 0.0, "Vzz_axis": "along c"}, "Pt2": {"Vzz_1e21_V_per_m2": 5.41, "asymmetry": 0.0, "Vzz_axis": "along c"}, "Zn": {"Vzz_1e21_V_per_m2": -2.85, "asymmetry": 0.21, "isotope": "67Zn", "quadrupole_coupling_size_MHz": 8.4, "highest_NQR_line_MHz": 2.5}}}, "ground_state": {"method": "r²SCAN", "program": "dft", "energy_above_hull_meV_per_atom": 25, "magnetic_order": "none"}, "notes_on_the_results": {"notes": ["By Löwdin's projections in the DFT code, Pt1's d orbitals hold 9.49 electrons, and dxy + dx²−y² − (dxz + dyz)/2 − dz² is +0.05, with z along the axis of Vzz; Pt2's d orbitals hold 9.51 electrons, and dxy + dx²−y² − (dxz + dyz)/2 − dz² is −0.05, with z along the axis of Vzz. These counts move charge from anions to cations, so they compare only between sites with like neighbours, and to about 0.03 electron. A positive imbalance makes Vzz more positive, but uneven p orbitals, which aren't counted, often outweigh it.", "The gradient at Pt1 and Pt2 is what is left of large parts that cancel.", "At Mg and Zn, a coarser mesh of k-points may change the gradient by up to a quarter, or by 0.04 × 10²¹ V/m² where it is small.", "We haven't compared a gradient at Pt1 and Pt2 with measurement, so the known error doesn't cover it.", "The remaining notes are on the crystal's structure and ground state.", "The crystal lies 25 meV per atom above another structure of this formula, one built by analogy with a form of MgCoZn, in space group Imma."]}, "run_times": {"this_property": ["r²SCAN single point with electric field gradients (9 atoms, 3,087 k-points): 51 s on 4 vCPUs (Intel Xeon).", "r²SCAN single point with electric field gradients on a coarser k-mesh as a check (9 atoms, 1,600 k-points): 19 s on 4 vCPUs (AMD EPYC).", "r²SCAN single point (9 atoms, 832 k-points): 65 s on 4 vCPUs (Intel Xeon).", "Together these used 9.0 vCPU-minutes."]}}